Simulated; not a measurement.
{"formula": "Tl6In3Br14", "space_group": "P3", "property": "refractive index and optical absorption", "method": {"name": "r²SCAN+rVV10 by independent particles, moved to HSE06's gap, without excitons, local fields, phonons or spin–orbit coupling", "program": "dft", "known_error": "We have no test on magnets, and in our tests on 54 other crystals with direct gaps over 1.2 eV, it missed the refractive index measured below the gap by 3% on average."}, "notes": ["In a magnet one shift for all transitions is crude, and those within an ion's own shell, which colour many such crystals, are missing. If p, d or f levels of Tl form a band edge, spin–orbit coupling mixes them, which can brighten a weak or forbidden transition, though not one that parity forbids.", "The onsets share the error of HSE06's gap. We have no test on such magnets, and in our tests on 44 magnetic insulators of 3d metals HSE06 missed the measured gap by 0.7 eV on average.", "The remaining notes are on the crystal's structure and ground state.", "r²SCAN+rVV10 can choose the wrong magnetic order, or give one to a crystal that really has none."], "caution": "Some of these results are doubtful; see the notes after them.", "values": {"refractive_index_at_long_wavelengths": 2.14, "electronic_permittivity": 4.58, "refractive_index_at_589_nm": 2.19, "birefringence_at_long_wavelengths": 0.008, "birefringence_at_589_nm": 0.012, "abbe_number": null, "onset_of_direct_absorption_at_1_per_μm_eV": 0.93, "onset_above_band_gap_eV": 0.04, "onset_of_direct_absorption_at_10_per_μm_eV": 3.6, "direct_absorption_at_589_nm_per_μm": 0.42, "efficiency_of_an_ideal_solar_cell_0.5_μm_thick_by_direct_absorption_percent": 7.1}, "structure": {"cell": {"a": 11.803, "c": 6.473}, "sites": [["Tl", "3d", 0.0154, 0.4617, 0], ["Tl", "3d", 0.3174, 0.2007, 0.5255], ["In", "1a", 0, 0, 0.0985], ["In", "1b", "1/3", "2/3", 0.5834], ["In", "1c", "2/3", "1/3", 0.2557], ["Br", "1a", 0, 0, 0.7088], ["Br", "1b", "1/3", "2/3", 0.195], ["Br", "3d", 0.0918, 0.232, 0.2252], ["Br", "3d", 0.1908, 0.7552, 0.7149], ["Br", "3d", 0.4263, 0.2454, 0.017], ["Br", "3d", 0.5165, 0.0921, 0.4936]], "relaxed_in": "r²SCAN+rVV10", "starting_structure": "a calculated one from the Alexandria database"}, "ground_state": {"method": "r²SCAN+rVV10", "program": "dft", "energy_above_hull_meV_per_atom": 45, "magnetic_order": "antiferromagnetic"}, "notes_on_the_results": {"notes": ["Every transition is moved up by 0.44 eV, which makes the least direct gap 0.93 eV, as in HSE06. The band gap in HSE06 is 0.89 eV, and without phonons nothing is absorbed between the two.", "The transition across r²SCAN+rVV10's least direct gap is weak: its Kane energy 2|p|²/m is 0.01 eV, as a mean over polarisations (0.01 across c and 0.02 along c). No transition at that point up to 3.0 eV higher has a mean Kane energy of 1 eV.", "Up to 8 eV, the mean ε₂, smoothed by 0.1 eV, has peaks of 0.19 at 1.8 eV, 0.82 at 3.0 eV and 7.6 at 6.3 eV.", "Light of 589 nm lies above the direct gap, so the index there is the real part of a complex one, which we haven't tested and which can change fast with the wavelength. The mean index rises by 0.1168 from 656 to 486 nm, for an Abbe number of 10.2, which doesn't count, since the crystal absorbs at or near those wavelengths.", "Sunlight (AM1.5G) offers 52.1 mA/cm² above the band gap of 0.89 eV, of which a film 500 nm thick on a mirror, with no reflection at its front, absorbs 13.4. With only the radiative loss of a perfect absorber with that gap, a film's efficiency would be 7.1%.", "The order of its spins splits polarisations that the given structure makes alike, so the spread of the onsets is unsure, and the birefringence may owe something to that order.", "The remaining notes are on the crystal's structure and ground state.", "The ground state's band edges weren't searched for again with spin–orbit coupling, so its gap with that may be too wide.", "In r²SCAN+rVV10, a gap as narrow as this crystal's is often half the real one, or less."]}, "run_times": {"this_property": ["HSE06 single point with band energies (46 atoms, 4 k-points, bands at 3 k-points, spin-polarised): 7.0 min on 32 vCPUs (Intel Xeon).", "r²SCAN+rVV10 single point with independent-particle optics (46 atoms, 36 k-points, 481 bands, k·p interpolation between the k-points, spin-polarised): 11 min on 16 vCPUs (Intel Xeon).", "r²SCAN+rVV10 single point with independent-particle optics (46 atoms, 36 k-points, 1 k-point for the optics, 60 empty bands, spin-polarised): 6.8 min on 16 vCPUs (Intel Xeon).", "Together these used 8.4 vCPU-hours."]}}